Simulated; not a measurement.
{"formula": "KZn4P3", "space_group": "R-3m", "property": "self-trapping of a carrier as a small polaron", "of": {"carrier": "electron"}, "method": {"name": "r²SCAN supercell at one k-point, searched from several distortions in PBEsol, with the carrier's self-interaction avoided by taking its energy from an orbital of the distorted, neutral cell and its forces from a run with a twentieth of it", "program": "VASP 6.6.1, with our DFT code for the permittivities", "known_error": "In 34 cases in oxides and halides, of which only three were free holes, it agreed with measurement on whether a carrier traps itself."}, "notes": ["A starting distortion around a single atom was calculated for Zn, and for no other element.", "Only a few of the crystal's bonds and sites were distorted, so a trap elsewhere isn't ruled out."], "caution": "The crystal's structure or ground state is in some doubt; see the notes after the results.", "values": {"trapping_energy_eV": 0.0}, "structure": {"cell": {"a": 4.015, "c": 34.23}, "sites": [["K", "3a", 0, 0, 0], ["Zn", "6c", 0, 0, 0.1964], ["Zn", "6c", 0, 0, 0.4134], ["P", "3b", 0, 0, 0.5], ["P", "6c", 0, 0, 0.265]], "relaxed_in": "r²SCAN", "starting_structure": "a measured one from the Crystallography Open Database"}, "ground_state": {"method": "r²SCAN", "program": "our DFT code", "energy_above_hull_meV_per_atom": 0, "magnetic_order": "none"}, "notes_on_the_results": {"notes": ["The supercell has 56 atoms, and its images lie 10.6 Å apart. In that cell, at one mean-value k-point, away from Γ, VASP relaxed three starting distortions with PBEsol, in which none bound the electron, and then the likeliest of them with r²SCAN. In r²SCAN, at that k-point, the undistorted cell's lowest empty orbital is 76% on Zn, 16% on P and 8% on K, counting only what lies within spheres about the atoms, which would miss much of it if it is s-like.", "No self-trapped electron was found. From the likeliest starting structure it spread too far to count as localised in both functionals, even when the forces that it exerts on the atoms were artificially increased. So the trapping energy is given as 0. A large polaron, wider than the cell, isn't ruled out.", "The remaining notes are on the crystal's structure and ground state.", "Learned potentials relaxed some other structures of this formula and put them higher, and DFT didn't calculate them, so one may still be lower.", "At its size, the gap in r²SCAN is typically 20 to 40% too narrow, by our tests, and can be under half the real one."]}, "run_times": {"this_property": ["Our DFT code, r²SCAN single point (8 atoms, 100 k-points): 7 s on 4 vCPUs (Intel Xeon).", "Our DFT code, r²SCAN DFPT Γ-point phonons, permittivity and Born charges with their ground state (8 atoms, 169 k-points, 512-point k-mesh for the density and further k-points of its own for the field's response): 2.1 min on 16 vCPUs (Intel Xeon)."]}}